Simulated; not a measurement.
{"formula": "NbNiGa", "space_group": "F-43m", "property": "refractive index and optical absorption", "method": {"name": "r²SCAN by independent particles, moved to HSE06's gap, without excitons, local fields, phonons or spin–orbit coupling", "program": "dft", "known_error": "In our tests on 54 crystals with direct gaps over 1.2 eV, it missed the refractive index measured below the gap by 3% on average, while Abbe numbers were about a quarter too high, and absorption near the edge was often only half the measured."}, "notes": ["The onsets share the error of HSE06's gap. In our tests on eight compounds of Cr, Fe, Co or Ni without moments, HSE06's gap was always wider than the measured one, by 0.5 to 2.3 eV, about as much as it lay above plain r²SCAN's.", "The remaining notes are on the crystal's structure and ground state.", "In an intermetallic compound, boride, carbide or silicide of a transition metal, the gap in r²SCAN can be too wide as well as too narrow."], "caution": "Some of these results are doubtful; see the notes after them.", "values": {"refractive_index_at_long_wavelengths": 5.67, "electronic_permittivity": 32.1, "refractive_index_at_589_nm": 6.29, "abbe_number": null, "onset_of_direct_absorption_at_1_per_μm_eV": 0.28, "onset_above_band_gap_eV": 0.07, "onset_of_direct_absorption_at_10_per_μm_eV": 1.01, "direct_absorption_at_589_nm_per_μm": 66, "efficiency_of_an_ideal_solar_cell_0.5_μm_thick_by_direct_absorption_percent": 1.6}, "structure": {"cell": {"a": 5.71}, "sites": [["Nb", "4a", 0, 0, 0], ["Ni", "4c", 0.25, 0.25, 0.25], ["Ga", "4b", 0.5, 0.5, 0.5]], "relaxed_in": "r²SCAN", "starting_structure": "a calculated one from the Alexandria database"}, "ground_state": {"method": "r²SCAN", "program": "dft", "energy_above_hull_meV_per_atom": 0, "magnetic_order": "none"}, "notes_on_the_results": {"notes": ["Every transition is moved down by 0.13 eV, which makes the least direct gap 0.21 eV, as in HSE06. That is also its band gap.", "The transition across r²SCAN's least direct gap, at X, is weak: its Kane energy 2|p|²/m is 0.78 eV, as a mean over polarisations. That is summed over the 2 transitions within about 0.03 eV of the lowest. The first transition at that point whose mean Kane energy is 1 eV or more lies 0.71 eV higher.", "Up to 7 eV, the mean ε₂, smoothed, has peaks of 45 at 2.2 eV and 16 at 4.7 eV.", "Light of 589 nm lies above the direct gap, so the index there is the real part of a complex one, which we haven't tested and which can change fast with the wavelength. The index doesn't rise from 656 nm to 486, where it is 6.46 and 3.76, so it has no Abbe number.", "Sunlight (AM1.5G) offers 69.0 mA/cm² above the band gap of 0.21 eV, of which a film 500 nm thick on a mirror, with no reflection at its front, absorbs 68.2. With only the radiative loss of a perfect absorber with that gap, a film's efficiency would be 1.6%."]}, "run_times": {"this_property": ["HSE06 single point with band energies (3 atoms, 7×7×7 k-mesh, bands at 2 k-points): 13 s on 16 vCPUs (AMD EPYC).", "r²SCAN single point with independent-particle optics, 2 runs (3 atoms, 9×9×9 k-mesh): 7 s (1 k-point for the optics, 15 empty bands) and 15 s (21 empty bands) on 4 vCPUs (AMD EPYC).", "Together these used 4.9 vCPU-minutes."]}}